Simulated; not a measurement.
{"formula": "Ba2EuO3Br", "space_group": "P4/nmm", "property": "effective masses", "method": {"name": "r²SCAN without spin–orbit coupling or phonons, as the bare bands' conductivity masses, averaged over each edge's carriers at 300 K", "program": "The DFT code and BoltzTraP2 26.3.1"}, "notes": ["A carrier's mass is the harmonic mean over directions.", "The distance to the next band is the least at one k-point, among the states within 0.1 eV of the edge.", "The masses are averaged over magnetic domains.", "A density-of-states mass is that of one band with both spins which would hold as many carriers.", "Spin–orbit coupling on its heavy atoms can change the masses markedly.", "The moments are held in their order, which a real crystal may have lost at 300 K. Another order, even of nearly the same energy, can halve or double a heavy mass.", "Values are capped at 50 mₑ. A heavier mass is only rough, and the interpolation's noise can make it far too light.", "The remaining notes are on the crystal's structure and ground state.", "r²SCAN puts Eu's filled 4f levels too high, which narrows the gap of a compound of divalent Eu or closes it, and its volume can be 5% too small. It also binds trivalent Eu too weakly, by about 0.6 eV for each Eu atom beyond its usual error, in our test against measurement.", "Beside the open 4f shell of trivalent Ce, Eu or Yb, the gap in r²SCAN usually opens at the 4f levels, and was 4 to 8 times too narrow in our tests on five oxides.", "r²SCAN can choose the wrong magnetic order, or give one to a crystal that really has none."], "caution": "Some of these results are doubtful; see the notes after them.", "values": {"electron_mass_mₑ": 7.1, "electron_masses_by_direction_mₑ": {"in the ab plane": 4.8, "along c": "over 50"}, "electron_density_of_states_mass_mₑ": 3.6, "effective_density_of_conduction_states_at_300_K_per_cm3": 1.7e+20, "conduction_bottom_at": "M", "distance_to_the_next_conduction_band_of_its_spin_eV": 0.03, "distance_to_the_conduction_bottom_of_the_other_spin_eV": 2.39, "hole_mass_mₑ": 3.5, "hole_masses_by_direction_mₑ": {"in the ab plane": 2.3, "along c": "over 50"}, "hole_density_of_states_mass_mₑ": 2.9, "effective_density_of_valence_states_at_300_K_per_cm3": 1.2e+20, "valence_top_at": "Z", "distance_to_the_next_valence_band_of_its_spin_eV": 0.0, "distance_to_the_valence_top_of_the_other_spin_eV": 1.11}, "structure": {"origin_choice": 2, "cell": {"a": 4.474, "c": 15.335}, "sites": [["Ba", "2c", 0.25, 0.25, 0.0915], ["Ba", "2c", 0.25, 0.25, 0.3431], ["Eu", "2c", 0.25, 0.25, 0.7873], ["O", "2c", 0.25, 0.25, 0.9313], ["O", "4f", 0.75, 0.25, 0.2354], ["Br", "2c", 0.25, 0.25, 0.5751]], "relaxed_in": "r²SCAN", "starting_structure": "a calculated one, made by putting other elements into a structure from the Materials Project or the Crystallography Open Database and relaxing it with the learned potential PET-OMat"}, "ground_state": {"method": "r²SCAN", "program": "dft", "energy_above_hull_meV_per_atom": 15, "magnetic_order": "ferromagnetic", "kind_of_order_is_decided_in_this_method": false}, "notes_on_the_results": {"notes": ["Electrons, whose edge lies at M: 4.75 mₑ in the ab plane and 4300 along c, with a harmonic mean of 7.12. Their density-of-states mass, that of one band with both spins which would hold as many carriers as all their valleys do, is 3.57 mₑ. At the edge's own wavevector, the next band of its spin lies 0.07 eV higher. Among the states within 0.1 eV of the edge, that vertical distance falls to about 0.03 eV. The other spin's edge lies about 2.39 eV higher.", "Holes, whose edge lies at Z: 2.33 mₑ in the ab plane and 2000 along c, with a harmonic mean of 3.49. Their density-of-states mass, that of one band with both spins which would hold as many carriers as all their valleys do, is 2.86 mₑ. At the edge's own wavevector, the next band of its spin lies 0.01 eV lower. Among the states within 0.1 eV of the edge, that vertical distance falls to zero. The other spin's edge lies about 1.11 eV lower.", "HSE06 puts the valence top at Γ, so the holes' masses may differ from these.", "The gap of these bands, 0.29 eV, is well under HSE06's, 3.41, so their edges may be other states than the real ones, or have other shapes.", "The remaining notes are on the crystal's structure and ground state.", "Its Eu has a moment of about 6 μB, which marks it as trivalent, or nearly so. The real trivalent ion has no moment in its ground state, since its orbital moment, which is left out here, cancels its spin. r²SCAN also puts its one empty majority-spin 4f level at or just above the Fermi level, which closes any real gap or makes it far too narrow.", "The magnetic order is undecided, since the lowest states are too close to rank with confidence.", "A distortion to a lower symmetry strains the crystal by up to 0.4%, which is averaged out in the structure that is given."], "on_the_method": {"known_error": "We have no test on magnets or on bands as narrow as its electrons' and holes', whose masses depend strongly on the functional, and whose real carriers often hop as small polarons."}}, "run_times": {"this_property": ["r²SCAN single point with band energies, 4 runs (14 atoms, 120 k-points, spin-polarised): from 38 s (bands at 48 k-points) to 78 s (bands at 320 k-points) on 16 vCPUs (Intel Xeon), summing to 3.7 min.", "BoltzTraP2, band interpolation and Boltzmann transport (14 atoms, 6 bands, 142 irreducible k-points): 5 s on 4 vCPUs (AMD EPYC).", "Together these used 60 vCPU-minutes."]}}